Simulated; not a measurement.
{"formula": "Y2ScN3", "space_group": "Immm", "property": "phonon spectrum", "method": {"name": "harmonic phonons by finite displacements in r²SCAN", "program": "Our DFT code for the forces and phonopy 4.13 for the interpolation, with our own scripts for the force constants and sums", "known_error": "In our tests of r²SCAN, 11 of 136 crystals with a measured structure had an imaginary mode, and in 7 crystals whose lowest mode was at 20i to 73i cm⁻¹, VASP's lay within 9 cm⁻¹ of it."}, "notes": ["The force constants are from frozen waves at 12 distinct wavevectors, on a superlattice that is at least 11 Å across.", "The LO–TO splitting is from Born charges and ε∞ found by perturbation theory in our DFT code with r²SCAN.", "The optical frequencies at Γ are without the shift of the longitudinal modes.", "The zone's boundary is listed only where a wave doubles the cell.", "The dispersion's lines are in the reciprocal axes of the conventional cell, and run from Γ up to the wave that doubles the primitive cell. A point with * is interpolated, which is least sure for the lowest branches, and can make a real mode imaginary. At ζ = 0 the longitudinal modes have their shift for that direction.", "A negative frequency is an imaginary one.", "Wavevectors q are in the reciprocal axes of the conventional cell."], "caution": "Some of these results are doubtful; see the notes after them.", "values": {"has_imaginary_modes": true, "most_imaginary_frequency_cm-1": -34, "most_imaginary_at": "Γ", "highest_frequency_cm-1": 622, "optical_frequencies_at_gamma_cm-1": [-34, 131, 167, 201, 202, 229, 259, 259, 313, 337, 445, 451, 456, 501, 538], "highest_longitudinal_frequency_at_gamma_cm-1": 600, "frequencies_at_zone_boundary_cm-1": {"q = (1/2, 0, 1/2)": [59, 156, 174, 176, 180, 184, 249, 262, 266, 320, 339, 354, 382, 414, 428, 489, 514, 573], "q = (0, 0, 1)": [88, 100, 117, 130, 173, 177, 191, 228, 268, 274, 299, 312, 318, 386, 431, 498, 566, 619], "q = (0, 1/2, 1/2)": [128, 132, 144, 146, 155, 169, 224, 272, 279, 320, 329, 338, 370, 427, 433, 537, 601, 610], "q = (1/2, 1/2, 0)": [147, 149, 183, 184, 207, 214, 267, 288, 299, 349, 366, 419, 438, 443, 452, 501, 524, 604]}, "dispersion_cm-1": {"(ζ, 0, 0)": {"ζ = 0": [-34, 0, 0, 0, 167, 176, 201, 229, 259, 259, 313, 337, 415, 451, 456, 501, 538, 587], "ζ = 1/4*": [95, 98, 134, 186, 210, 213, 222, 238, 256, 293, 304, 406, 427, 432, 449, 467, 493, 601], "ζ = 1/2": [71, 144, 180, 184, 185, 193, 247, 247, 281, 323, 333, 382, 385, 405, 415, 496, 497, 580], "ζ = 3/4*": [127, 144, 146, 148, 180, 194, 230, 231, 252, 301, 309, 339, 370, 390, 472, 472, 561, 565], "ζ = 1": [88, 100, 117, 130, 173, 177, 191, 228, 268, 274, 299, 312, 318, 386, 431, 498, 566, 619]}, "(0, ζ, 0)": {"ζ = 0": [0, 0, 0, 131, 167, 201, 202, 203, 229, 259, 313, 337, 407, 445, 451, 501, 538, 591], "ζ = 1/4*": [79, 80, 125, 150, 162, 178, 202, 224, 235, 283, 336, 337, 397, 439, 451, 518, 564, 600], "ζ = 1/2": [128, 130, 144, 147, 154, 170, 205, 268, 284, 303, 332, 343, 353, 431, 432, 539, 601, 611], "ζ = 3/4*": [117, 120, 127, 127, 173, 174, 208, 269, 278, 298, 306, 308, 323, 405, 429, 524, 575, 622], "ζ = 1": [88, 100, 117, 130, 173, 177, 191, 228, 268, 274, 299, 312, 318, 386, 431, 498, 566, 619]}, "(0, 0, ζ)": {"ζ = 0": [-34, 0, 0, 0, 131, 167, 202, 229, 259, 259, 310, 337, 445, 451, 456, 501, 507, 600], "ζ = 1/4*": [21, 37, 50, 68, 140, 167, 213, 222, 249, 266, 310, 332, 432, 444, 466, 472, 531, 604], "ζ = 1/2": [55, 66, 96, 128, 139, 173, 208, 228, 243, 279, 303, 322, 410, 411, 440, 486, 551, 612], "ζ = 3/4*": [79, 88, 122, 127, 170, 177, 196, 214, 269, 286, 292, 316, 344, 393, 434, 495, 562, 618], "ζ = 1": [88, 100, 117, 130, 173, 177, 191, 228, 268, 274, 299, 312, 318, 386, 431, 498, 566, 619]}}, "density_of_states": {"bin_width_cm-1": 40, "percent_of_modes": [0, 1, 4, 13, 13, 7, 9, 10, 7, 6, 9, 6, 4, 4, 5, 3], "percent_imaginary": "<0.1"}, "mean_frequency_cm-1": null, "zero_point_energy_meV_per_atom": null, "vibrational_entropy_J_per_K_mol_atoms": null, "isochoric_heat_capacity_J_per_K_mol_atoms": null}, "structure": {"cell": {"a": 3.366, "b": 4.789, "c": 10.121}, "sites": [["Y", "4i", 0, 0, 0.3346], ["Sc", "2a", 0, 0, 0], ["N", "2d", 0.5, 0, 0.5], ["N", "4j", 0.5, 0, 0.1577]], "relaxed_in": "r²SCAN", "starting_structure": "a calculated one from the Alexandria database"}, "ground_state": {"method": "r²SCAN", "program": "our DFT code", "energy_above_hull_meV_per_atom": 59, "magnetic_order": "none"}, "notes_on_the_results": {"notes": ["There are imaginary modes at 1 of the 12 wavevectors that were calculated. The lowest calculated mode is 34i cm⁻¹ at Γ. It has 63% of its kinetic energy on N and 37% on Sc, and moves the atoms mostly along b. N moves furthest. So the crystal would distort at 0 K, unless zero-point motion prevents it. Heat can make such a structure stable, which harmonic phonons can't show.", "The sums over the modes don't count as values, since they need every mode to be real. With every imaginary mode taken as a real one of the same size, the sums over the zone give a mean frequency of 313 cm⁻¹, a zero-point energy of 58.2 meV per atom, and at 298 K an entropy of 20.2 and a heat capacity of 20.3 J/(K·mol of atoms).", "The remaining notes are on the crystal's structure and ground state.", "In r²SCAN, a gap as narrow as this crystal's is often half the real one, or less."]}, "run_times": {"this_property": ["Our DFT code, r²SCAN single point, 9 runs (6 atoms, 576 k-points): 7 to 24 s each on 4 vCPUs (AMD EPYC), summing to 3.0 min.", "Our DFT code, r²SCAN single point, 56 runs: from 12 s (12 atoms, 288 k-points) to 39 s (24 atoms, 144 k-points) on 16 vCPUs (AMD EPYC), summing to 24 min.", "Our DFT code, r²SCAN DFPT permittivity and Born charges with their ground state (6 atoms, 243 k-points, 1,944-point k-mesh for the density and further k-points of its own for the field's response): 29 s on 16 vCPUs (AMD EPYC).", "phonopy, phonon spectrum and thermal properties from given force constants (6 atoms): 3 s on 4 vCPUs (Intel Xeon).", "phonopy, phonon density of states from given force constants (6 atoms): 2 s on 4 vCPUs (Intel Xeon).", "phonopy, phonon dispersion from given force constants (6 atoms): 1 s on 4 vCPUs (Intel Xeon).", "Together these used 6.7 vCPU-hours."]}}